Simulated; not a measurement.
{"formula": "Ba2NpMoO6", "space_group": "C2/m", "property": "refractive index and optical absorption", "method": {"name": "r²SCAN+U by independent particles, moved to HSE06's gap, without excitons, local fields, phonons or spin–orbit coupling", "program": "dft", "known_error": "We have no test on magnets, and in our tests on 54 other crystals with direct gaps over 1.2 eV, it missed the refractive index measured below the gap by 3% on average."}, "notes": ["In a magnet one shift for all transitions is crude, and those within an ion's own shell, which colour many such crystals, are missing. With Np, spin–orbit coupling could lower the edge by anything from almost nothing to about 1.2 eV, and no value from this spectrum is corrected for that. If p, d or f levels of Np form a band edge, spin–orbit coupling mixes them, which can brighten a weak or forbidden transition, though not one that parity forbids, and can shrink the spread between polarisations. r²SCAN+U misplaces the f levels of Np, so the transitions from or to them are unreliable.", "Spin–orbit coupling, which is left out, splits a partly filled f shell, and may change the gap and this spectrum markedly.", "The onsets share the error of HSE06's gap. We have no test on such magnets, and in our tests on four magnetic dioxides of actinides HSE06 missed the measured gap by 0.3 eV on average.", "The remaining notes are on the crystal's structure and ground state.", "A partly filled 5f shell has several states in r²SCAN, and a calculation can end in one that is up to 0.1 eV per atom above the lowest, with another gap and another ranking of the magnetic orders.", "The ground state's moments on neptunium are the spins alone, without the orbital moments that spin–orbit coupling brings. The real moments on neptunium, and their order, may be quite different, or they may vanish.", "r²SCAN puts the filled 5f levels of neptunium too high and the empty ones too low, so the real gap may be much wider than r²SCAN's, as it was by 1.5 to 2 eV in our tests of three dioxides.", "With spin–orbit coupling a gap in r²SCAN+U is usually too narrow, so it needn't be nearer the real one than the gap without.", "r²SCAN+U can choose the wrong magnetic order, or give one to a crystal that really has none."], "caution": "Some of these results are doubtful; see the notes after them.", "values": {"refractive_index_at_long_wavelengths": 2.33, "electronic_permittivity": 5.42, "refractive_index_at_589_nm": 2.71, "refractive_index_at_589_nm_by_polarisation": {"at 4° from c": 2.56, "along b": 2.57, "nearly perpendicular to the bc plane": 2.97}, "birefringence_at_long_wavelengths": 0.144, "birefringence_at_589_nm": 0.416, "abbe_number": null, "onset_of_direct_absorption_at_1_per_μm_eV": 1.72, "onset_above_band_gap_eV": 0.4, "onset_of_direct_absorption_at_10_per_μm_eV": 2.32, "direct_absorption_at_589_nm_per_μm": 2.1, "efficiency_of_an_ideal_solar_cell_0.5_μm_thick_by_direct_absorption_percent": 18.8}, "structure": {"cell": {"a": 10.33, "b": 5.995, "c": 6.037, "beta": 125.33}, "sites": [["Ba", "4i", 0.2491, 0, 0.7466], ["Np", "2a", 0, 0, 0], ["Mo", "2d", 0, 0.5, 0.5], ["O", "4i", 0.2505, 0, 0.2148], ["O", "8j", 0.0196, 0.2513, 0.2714]], "relaxed_in": "r²SCAN+U (U = 2.7 eV on Mo)", "starting_structure": "a calculated one from the Alexandria database"}, "ground_state": {"method": "r²SCAN+U", "program": "dft", "energy_above_hull_meV_per_atom": 0, "magnetic_order": "antiferromagnetic"}, "notes_on_the_results": {"notes": ["Every transition is moved up by 0.59 eV, which makes the least direct gap 1.52 eV, as in HSE06. The band gap in HSE06 is 1.33 eV, and without phonons nothing is absorbed between the two.", "The transition across r²SCAN+U's least direct gap is forbidden or nearly so: its Kane energy 2|p|²/m is under 0.01 eV. No transition at that point up to 3.0 eV higher has a mean Kane energy of 1 eV.", "Some polarisation reaches 1 per μm at 1.70 eV, and at 2.08 eV all of them do, a spread of 0.38 eV. The first polarisation lies at 21° from a and the last at 61° from c, 43° apart. In between, the strongest absorption falls back to 0.80 per μm, at 1.96 eV.", "Up to 9 eV, the mean ε₂, smoothed by 0.1 eV, has 5 peaks, of which the lowest in energy and the most prominent are 0.55 at 1.8 eV, 4.0 at 2.4 eV, 2.6 at 4.5 eV and 3.3 at 5.8 eV.", "Light of 589 nm lies above the direct gap, so the index there is the real part of a complex one, which we haven't tested and which can change fast with the wavelength. The mean index doesn't rise from 656 nm to 486, where it is 2.45 and 2.23, so it has no Abbe number.", "Sunlight (AM1.5G) offers 35.3 mA/cm² above the band gap of 1.33 eV, of which a film 500 nm thick on a mirror, with no reflection at its front, absorbs 20.1 by direct transitions. With only the radiative loss of a perfect absorber with that gap, a film's efficiency would be 18.8%.", "HSE06 can hold up moments and open a false gap in a compound of a 4d or 5d metal that is really a metal, as many ruthenates and molybdates are."]}, "run_times": {"this_property": ["HSE06 single point with band energies, 2 runs (20 atoms, 24 k-points, bands at 6 k-points, spin-polarised): 11 min each on 16 vCPUs (AMD EPYC).", "PBEsol+U single point, 2 runs (20 atoms, 8 k-points, spin-polarised): 19 to 21 s each on 4 vCPUs (AMD EPYC).", "PBEsol+U search for the lowest filling of the orbitals (20 atoms, 8 k-points, spin-polarised, light settings): 2.9 min on 4 vCPUs (AMD EPYC).", "r²SCAN+U single point with independent-particle optics, 2 runs (20 atoms, 120 k-points, spin-polarised): 65 s (1 k-point for the optics, 81 empty bands) and 24 min (118 empty bands, k·p interpolation between the k-points) on 16 vCPUs (AMD EPYC).", "Together these used 13 vCPU-hours."]}}